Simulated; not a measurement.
{"formula": "NaIn(AsO4)F", "space_group": "C2/c", "property": "effective masses", "method": {"name": "r²SCAN without spin–orbit coupling or phonons, as the bare bands' conductivity masses, averaged over each edge's carriers at 300 K", "program": "The DFT code and BoltzTraP2 26.3.1", "known_error": "We have no test on bands as narrow as its holes', whose masses depend strongly on the functional, and whose real carriers often hop as small polarons, while in our tests the electrons' masses of 12 semiconductors were 8% off HSE06's."}, "notes": ["A carrier's mass is the harmonic mean over directions.", "The distance to the next band is the least at one k-point, among the states within 0.1 eV of the edge.", "Coordinates of k are in the reciprocal axes of the conventional cell.", "The remaining notes are on the crystal's structure and ground state.", "The gap in r²SCAN is typically 20 to 30% too narrow, by our tests."], "caution": "Some of these results are doubtful; see the notes after them.", "structure": {"cell": {"a": 6.9, "b": 8.952, "c": 7.708, "beta": 115.66}, "sites": [["Na", "4e", 0, 0.3414, 0.25], ["In", "4a", 0, 0, 0], ["As", "4e", 0, 0.6859, 0.25], ["O", "8f", 0.1203, 0.2078, 0.6427], ["O", "8f", 0.1776, 0.4302, 0.9157], ["F", "4e", 0, 0.0952, 0.25]], "relaxed_in": "r²SCAN", "starting_structure": "a calculated one from the Open Quantum Materials Database"}, "values": {"electron_mass_mₑ": 0.42, "electron_masses_by_direction_mₑ": {"along b": 0.4, "at 12° from [101]": 0.42, "at 5° from [10−1]": 0.46}, "electron_density_of_states_mass_mₑ": 0.42, "effective_density_of_conduction_states_at_300_K_per_cm3": 6.8e+18, "conduction_bottom_at": "Γ", "distance_to_the_next_conduction_band_eV": 2.49, "hole_mass_mₑ": 4.5, "hole_masses_by_direction_mₑ": {"at 18° from the normal to the bc plane": 2.8, "along b": 5.1, "at 18° from c": 9.2}, "hole_density_of_states_mass_mₑ": 5.7, "effective_density_of_valence_states_at_300_K_per_cm3": 3.4e+20, "valence_top_at": "Γ", "distance_to_the_next_valence_band_eV": 0.02}, "ground_state": {"method": "r²SCAN", "program": "dft", "energy_above_hull_meV_per_atom": 0, "magnetic_order": "none"}, "notes_on_the_results": {"notes": ["HSE06 puts the valence top near k = (0.4, 0, −0.42), so the holes' masses may differ from these."]}, "run_times": {"this_property": ["r²SCAN single point with band energies, 5 runs (16 atoms, 45 k-points): from 8 s (bands at 88 k-points) to 17 s (bands at 320 k-points) on 16 vCPUs (AMD EPYC), summing to 64 s.", "BoltzTraP2, band interpolation and Boltzmann transport (16 atoms, 7 bands, 487 irreducible k-points): 7 s on 4 vCPUs (AMD EPYC).", "Together these used 18 vCPU-minutes."]}}